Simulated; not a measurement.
{"formula": "AlWO4", "space_group": "C2/m", "property": "spin–orbit splittings at the band edges", "method": {"name": "r²SCAN with spin–orbit coupling", "program": "dft", "known_error": "In our tests on 11 semiconductors with no atom heavier than tellurium, r²SCAN's split-off energies were typically 5% under the measured ones (in Carrier and Wei, arXiv:cond-mat/0403409), while its gaps are usually too narrow, and its spin splittings have had only one test against measurement (Sakano et al., arXiv:1205.3005)."}, "notes": ["The bands, and so the gap, were made self-consistent with spin–orbit coupling, with no atom moved.", "The crystal has an inversion, which with time reversal keeps every level twofold, so no band's spins are split.", "Coordinates of k are in the reciprocal axes of the conventional cell.", "The remaining notes are on the crystal's structure and ground state.", "In our tests on oxides, the gap in r²SCAN with a U missed measured ones by 0.5 eV on average, and was about as often too wide as too narrow."], "caution": "The crystal's structure or ground state is in some doubt; see the notes after the results.", "values": {"r²SCAN_gap_without_the_coupling_eV": 1.39, "r²SCAN_gap_with_the_coupling_eV": 1.37, "valence_top_at": "near k = (0.7, 0.16, −0.27)", "conduction_bottom_at": "near k = (0.01, 0.28, −0.5)", "valence_spin_splitting_meV": 0, "valence_spin_splitting_coefficient_α_eV_Å": 0, "conduction_spin_splitting_meV": 0, "conduction_spin_splitting_coefficient_α_eV_Å": 0}, "structure": {"cell": {"a": 9.114, "b": 5.726, "c": 4.562, "beta": 92.34}, "sites": [["Al", "4i", 0.2393, 0, 0.5108], ["W", "4g", 0, 0.2721, 0], ["O", "4i", 0.0973, 0, 0.8007], ["O", "4i", 0.385, 0, 0.2221], ["O", "8j", 0.1506, 0.2544, 0.3027]], "relaxed_in": "r²SCAN+U (U = 3 eV on W)", "starting_structure": "a measured one from the Crystallography Open Database"}, "ground_state": {"method": "r²SCAN+U", "program": "dft", "energy_above_hull_meV_per_atom": 0, "magnetic_order": "none"}, "notes_on_the_results": {"notes": ["Without the coupling, neither edge is a threefold level that lies clear of the other bands, so no split-off energy is given.", "The remaining notes are on the crystal's structure and ground state.", "Two compounds that might be among its lowest competing phases, W₈O₂₁ (from the Materials Project, space group Pbam, with 116 atoms in its primitive cell) and W₂₅O₇₃ (from the Materials Project, space group P2/c, with 196 atoms in its primitive cell), went uncalculated, so the energy above the hull may be too low."]}, "run_times": {"this_property": ["r²SCAN single point, 2 runs (12 atoms): 3 s (80 k-points) and 8 s (320 k-points) on 4 vCPUs (AMD EPYC).", "r²SCAN single point with band energies, 3 runs (12 atoms, 80 k-points): from 4 s (bands at 9 k-points) to 10 s (bands at 119 k-points) on 4 vCPUs (AMD EPYC), summing to 20 s.", "r²SCAN+SOC single point with band energies (12 atoms, 80 k-points, with a search for the band edges): 1.7 min on 16 vCPUs (AMD EPYC).", "Together these used 29 vCPU-minutes."]}}